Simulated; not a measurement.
{"formula": "Hg2Mn2SF6", "space_group": "Fd-3m", "property": "magnetic ordering temperature, exchange couplings and magnons", "method": {"name": "r²SCAN+U (U = 1.7 eV on Mn) fit to collinear orders' energies, with a classical Monte Carlo", "program": "The DFT code and UppASD 6.0.2", "known_error": "On oxides and fluorides with a U it was mostly too low, and came within a quarter of the measured ordering temperature for 7 of 9 in our first test but only 1 of 11 in a second, where it gave 0.1 to 2 times the measured one, and it was far too high for a ferromagnetic iodide."}, "notes": ["These values belong to the calculated collinear order, which may well not be the real one, and another order would have others.", "The couplings are from the energies of collinear orders, with the relaxed crystal held. 10 runs were made, in cells of up to 44 atoms. The k-meshes have 32 to 64 points.", "The Curie–Weiss temperature is much rougher than an ordering temperature, and can have the wrong sign where couplings compete.", "A coupling's neighbours are the number of such pairs that an atom of its first site has, on average.", "With the same couplings, quantum spins S would have mean-field and Curie–Weiss temperatures (S + 1)/S times as large as these classical ones.", "With a U the couplings and magnons may still be too strong. Classical spins order too low, which can hide that in the temperature.", "The values leave out spin–orbit coupling.", "The remaining notes are on the crystal's structure and ground state.", "In our tests on five chlorides and bromides, the gap in r²SCAN with a U was up to 1.5 eV too narrow. We have tested no fluoride, whose gap may be several eV too narrow.", "r²SCAN+U can choose the wrong magnetic order, or give one to a crystal that really has none."], "caution": "Some of these results are doubtful; see the notes after them.", "structure": {"origin_choice": 2, "cell": {"a": 11.013}, "sites": [["Hg", "16c", 0, 0, 0], ["Mn", "16d", 0.5, 0.5, 0.5], ["S", "8a", 0.125, 0.125, 0.125], ["F", "48f", 0.4233, 0.125, 0.125]], "relaxed_in": "r²SCAN+U (U = 1.7 eV on Mn)", "starting_structure": "a measured one from the Crystallography Open Database"}, "values": {"neel_temperature_K": null, "mean_field_temperature_K": null, "curie_weiss_temperature_K": -56, "model_keeps_the_order": true, "magnon_bandwidth_meV": null, "mean_spins_with_what_they_induce_μB": {"Mn": 5.0}, "chief_couplings": [{"pair": "Mn–Mn", "distance_Å": 3.89, "neighbours": 6, "spins": "67% opposed", "J_meV": -2.4}]}, "ground_state": {"method": "r²SCAN+U", "program": "dft", "energy_above_hull_meV_per_atom": 0, "magnetic_order": "antiferromagnetic"}, "notes_on_the_results": {"notes": ["They are fitted to E = −Σ J e·e over pairs of unit vectors, so a positive J favours parallel spins. There are 4 couplings, out to 7.8 Å, which take in those of longer bonds. Of the couplings, 3 are too small to tell from none, and taken as none. The fit misses the energies by 0.15 meV per spin, where those energies span 9.8 meV per spin. So large a misfit could hide weak couplings that matter, so the results are rough.", "All of one atom's couplings add up to: Mn +4.80 meV. In such a sum each counts as positive where it favours this order. In the model, parallel spins lie 9.6 meV per spin above this order, with the structure held.", "In the model this order is stable against every small turn, so no spiral, canting or other order lies lower.", "In a classical Monte Carlo (UppASD) it is disordered even at a twenty-fifth of the 19 K of mean field, so no ordering temperature or magnons are given."]}, "run_times": {"this_property": ["r²SCAN+U single point, 8 runs (spin-polarised): from 12 s (22 atoms, 4×4×4 k-mesh) to 32 s (44 atoms, 32 k-points) on 16 vCPUs (AMD EPYC), summing to 3.0 min.", "r²SCAN+U single point, 2 runs (22 atoms, 4×4×4 k-mesh, spin-polarised): 19 to 26 s each on 4 vCPUs (AMD EPYC).", "UppASD, classical Heisenberg Monte Carlo temperature scan with the model's ground state and spin waves (4 spins and 12 couplings per cell, supercells of some thousands of spins): 6 s on 16 vCPUs (AMD EPYC).", "Together these used 52 vCPU-minutes."]}}